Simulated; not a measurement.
{"formula": "ScHfTaO6", "space_group": "P4_2nm", "property": "band gap under pressure", "method": {"name": "r²SCAN, from cells of slightly less and more volume with the shape and atoms relaxed, at 0 K", "program": "dft", "known_error": "In our tests of r²SCAN on nine mostly stiff crystals without moments, the gap's dE/d ln V was on average 1.0 eV from the measured one and its dE/dP 7 meV per GPa, though a soft crystal's error per GPa can be many times that."}, "notes": ["The slopes leave out spin–orbit coupling, which can change them.", "The remaining notes are on the crystal's structure and ground state.", "In a wide-gap oxide of Ti, V, Nb, Ta, Mo or W, the gap in r²SCAN is typically 0 to 15% below the measured edge of absorption, by our tests."], "values": {"gap_slope_with_pressure_meV_per_GPa": 16.5, "gap_slope_with_log_volume_eV": -3.57, "least_direct_gap_slope_with_log_volume_eV": -2.37, "hydrostatic_bulk_modulus_GPa": 216}, "structure": {"cell": {"a": 4.789, "c": 9.481}, "sites": [["Sc", "2a", 0, 0, 0], ["Hf", "2a", 0, 0, 0.3329], ["Ta", "2a", 0, 0, 0.6671], ["O", "4c", 0.1904, 0.1904, 0.5073], ["O", "4c", 0.1931, 0.1931, 0.8248], ["O", "4c", 0.2046, 0.2046, 0.1698]], "relaxed_in": "r²SCAN", "starting_structure": "a calculated one from the Alexandria database"}, "ground_state": {"method": "r²SCAN", "program": "dft", "energy_above_hull_meV_per_atom": 29, "band_gap_eV": 3.98, "band_gap_with_spin_orbit_eV": 3.95, "magnetic_order": "none"}, "notes_on_the_results": {"notes": ["With 2% less and more volume (steps of 0.02 in ln V), and the shape and atoms relaxed, the pressure changes by +4.52 and −4.13 GPa, which is a bulk modulus of 216 GPa. Each 1% of volume changes a by 0.39% and c by 0.22%.", "The r²SCAN gap changes by +72 meV when squeezed and by −71 meV when stretched, so dE/d ln V is −3.57 eV and dE/dP is 16.5 meV per GPa.", "The least direct gap changes by +48 meV when squeezed and by −47 meV when stretched, so its dE/d ln V is −2.37 eV and its dE/dP is 11.0 meV per GPa."]}, "run_times": {"this_property": ["r²SCAN relaxation in a fixed cell, 5 runs (18 atoms, 192 k-points): from 14 s (2 steps) to 35 s (4 steps) on 16 vCPUs (AMD EPYC), summing to 2.0 min.", "r²SCAN single point with band energies, 3 runs (18 atoms, 75 k-points, bands at 31 k-points): 22 to 25 s each on 4 vCPUs (AMD EPYC), summing to 72 s.", "Together these used 37 vCPU-minutes."]}}